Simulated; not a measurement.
{"formula": "Hf5Fe4Ni", "space_group": "P4/mmm", "property": "magnetic ground state among collinear orders", "method": {"name": "r²SCAN", "program": "dft", "known_error": "On metals of V to Ni other than oxides and halides in our tests, it told rightly whether a magnet has a net moment or is an antiferromagnet in 82 of 96, made strong magnets' net moments 14% too large on average, and gave moments to 13 of 22 that have no magnetic order. Its competing phases and elements may have used any of our builds. Put on one zero, their energies agreed within 0.13 meV per atom in nine of ten, but about one magnetic run in fifty ended in another state."}, "notes": ["The moments are spins alone, and a site's is that within a sphere whose radius is about 0.4 of its atom's shortest bond.", "A label such as Fe1 counts that element's sites, in the structure's order.", "The values with spin–orbit coupling rest on a further run, with no atom moved and the spins started along c. All the others leave it out.", "r²SCAN puts the magnetic metals Cr, Fe and Co too low in energy beside many of their compounds, so one that has been made can seem unstable, most of all where that element is among its competing phases.", "Plain r²SCAN's moments in the antiferromagnetic metals that we tested were about right where the measured ones are large, but 1 to 2 μB too high where those are about 2 μB or less. Plain r²SCAN also gives moments, small or large, to many metals that have no magnetic order."], "caution": "Some of these results are doubtful; see the notes after them.", "values": {"magnetic_order": "antiferromagnetic", "kind_of_order_is_decided_in_this_method": true, "net_moment_μB_per_formula_unit": 0.0, "site_moments_μB": {"Fe1": [1.1, -1.1], "Fe2": [1.18, -1.18], "Ni": [0.25, -0.25]}, "with_spin_orbit": {"sizes_of_spin_moments_μB": {"Fe": {"from": 1.07, "to": 1.18}, "Ni": 0.26}}, "without_it_on_the_same_k_points": {"sizes_of_spin_moments_μB": {"Fe": {"from": 1.07, "to": 1.17}, "Ni": 0.27}}, "list_of_orders": [{"order": "parallel spins (0.2 to 1.3 μB on Fe)", "energy_meV_per_magnetic_atom": 0}, {"order": "the ground state's order (spins opposed in none of the Fe1–Fe1 pairs at 3.11 Å, half at 3.14 Å, half of the Ni–Ni pairs at 3.14 Å and none of the Fe2–Ni pairs at 3.15 Å)", "energy_meV_per_magnetic_atom": 1.6}, {"order": "another order (1.3 μB on only half of the Fe and 0.4 μB on Ni)", "energy_meV_per_magnetic_atom": 2.4}, {"order": "spins opposed in all of the Fe1–Fe1 pairs at 3.11 Å, none at 3.14 Å, none of the Ni–Ni pairs at 3.14 Å and none of the Fe2–Ni pairs at 3.15 Å (0.4 μB on Ni)", "energy_meV_per_magnetic_atom": 5.1}]}, "structure": {"cell": {"a": 3.146, "c": 15.725}, "sites": [["Hf", "1a", 0, 0, 0], ["Hf", "2g", 0, 0, 0.199], ["Hf", "2g", 0, 0, 0.3981], ["Fe", "2h", 0.5, 0.5, 0.1004], ["Fe", "2h", 0.5, 0.5, 0.3023], ["Ni", "1d", 0.5, 0.5, 0.5]], "relaxed_in": "r²SCAN", "starting_structure": "a calculated one from the Alexandria database"}, "ground_state": {"method": "r²SCAN", "program": "dft", "energy_above_hull_meV_per_atom": 65}, "notes_on_the_results": {"notes": ["By their coarse meshes of k-points, the list's energies can be several meV off.", "Spins are opposed in half of the Fe2–Fe2 pairs at 3.15 Å and in 2/5 of the Fe1–Fe1 pairs at 3.15 Å. The spins form alternating (100) layers, 3.1 Å apart.", "This is the lowest state found from 33 collinear starts. The list's distances and energies, per Fe, are from rougher runs with fewer k-points, on the structure relaxed from parallel spins. With the two compared states relaxed and with the full k-points, this state lies 6.1 meV per Fe below parallel spins. The list leaves out further states, from +8.3 up.", "In its magnetic order, a distortion strains the crystal by up to 0.8%, which is averaged out in the structure that is given."]}}